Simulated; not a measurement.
{"formula": "Sr2MgAu4In3", "space_group": "P-4m2", "property": "electric field gradients and quadrupole couplings", "method": {"name": "r²SCAN", "program": "dft", "known_error": "These runs use's own PAW data, which differ from the ground state's."}, "notes": ["The gradients are for atoms at rest. Vzz is the tensor's principal value of largest size. A coupling is the size of eQVzz/h, for the isotope's tabulated quadrupole moment Q (Stone, IAEA, INDC(NDS)-0833, 2021). A site's number counts its element's sites in the structure's order.", "Spin–orbit coupling is left out, which can move the gradients at and beside Au and In. In our tests it moved some heavy elements' by next to nothing, and Bi's in Bi₂Se₃ by over half."], "caution": "Some of these results are doubtful; see the notes after them.", "structure": {"cell": {"a": 4.741, "c": 11.067}, "sites": [["Sr", "2g", 0, 0.5, 0.2618], ["Mg", "1a", 0, 0, 0], ["Au", "1c", 0.5, 0.5, 0.5], ["Au", "1d", 0, 0, 0.5], ["Au", "2g", 0, 0.5, 0.8711], ["In", "1b", 0.5, 0.5, 0], ["In", "2g", 0, 0.5, 0.6271]], "relaxed_in": "r²SCAN", "starting_structure": "a calculated one from the Alexandria database"}, "values": {"sites": {"Sr": {"Vzz_1e21_V_per_m2": 1.01, "asymmetry": 0.25, "isotope": "87Sr", "quadrupole_coupling_size_MHz": 7.46, "highest_NQR_line_MHz": 1.24}, "Mg": {"Vzz_1e21_V_per_m2": 0.8, "asymmetry": 0.0, "isotope": "25Mg", "quadrupole_coupling_size_MHz": 3.84, "highest_NQR_line_MHz": 1.15}, "Au1": {"Vzz_1e21_V_per_m2": 1.27, "asymmetry": 0.0, "Vzz_axis": "along c", "isotope": "197Au", "quadrupole_coupling_size_MHz": 16.8, "highest_NQR_line_MHz": 8.42}, "Au2": {"Vzz_1e21_V_per_m2": 1.82, "asymmetry": 0.0, "Vzz_axis": "along c", "isotope": "197Au", "quadrupole_coupling_size_MHz": 24.1, "highest_NQR_line_MHz": 12.0}, "Au3": {"Vzz_1e21_V_per_m2": 13.5, "asymmetry": 0.41, "Vzz_axis": "at right angles to c", "isotope": "197Au", "quadrupole_coupling_size_MHz": 179, "highest_NQR_line_MHz": 92.1}, "In1": {"Vzz_1e21_V_per_m2": 1.59, "asymmetry": 0.0, "isotope": "115In", "quadrupole_coupling_size_MHz": 29.7, "highest_NQR_line_MHz": 4.96}, "In2": {"Vzz_1e21_V_per_m2": -0.75, "asymmetry": 0.15, "isotope": "115In", "quadrupole_coupling_size_MHz": 14.1, "highest_NQR_line_MHz": 2.34}}}, "ground_state": {"method": "r²SCAN", "program": "dft", "energy_above_hull_meV_per_atom": 41, "magnetic_order": "none"}, "notes_on_the_results": {"notes": ["At Au2, a coarser mesh of k-points changes the gradient by 8%.", "By Löwdin's projections in the DFT code, Au1's d orbitals hold 9.67 electrons, and dxy + dx²−y² − (dxz + dyz)/2 − dz² is +0.01, with z along the axis of Vzz; Au2's d orbitals hold 9.67 electrons, and dxy + dx²−y² − (dxz + dyz)/2 − dz² is +0.01, with z along the axis of Vzz; Au3's d orbitals hold 9.70 electrons, and dxy + dx²−y² − (dxz + dyz)/2 − dz² is −0.04, with z along the axis of Vzz. These counts move charge from anions to cations, so they compare only between sites with like neighbours, and to about 0.03 electron. A positive imbalance makes Vzz more positive, but uneven p orbitals, which aren't counted, often outweigh it.", "The gradient at Au1, Au2 and Au3 is less sure than the known error says. Those of linear gold(I) were 11 to 38% too small, and those of square-planar gold(III) up to 1.9 mm/s off, most of all where the measured one is near zero.", "At Sr, Mg, In1 and In2, a coarser mesh of k-points may change the gradient by up to a quarter, or by 0.04 × 10²¹ V/m² where it is small."]}, "run_times": {"this_property": ["r²SCAN single point with electric field gradients (10 atoms, 1,620 k-points): 3.7 min on 4 vCPUs (Intel Xeon).", "r²SCAN single point with electric field gradients on a coarser k-mesh as a check (10 atoms, 768 k-points): 31 s on 4 vCPUs (Intel Xeon).", "r²SCAN single point (10 atoms, 384 k-points): 27 s on 4 vCPUs (AMD EPYC).", "Together these used 19 vCPU-minutes."]}}